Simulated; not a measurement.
{"formula": "KNiF3", "space_group": "Pm-3m", "property": "the elastic constants, and the bulk, shear and Young's moduli", "method": {"name": "small strains, starting from the crystal as relaxed in revTPSS", "program": "VASP 6.6.1", "run_in": "revTPSS", "as_run": ["VASP strained the relaxed crystal, in revTPSS."], "in_general": "The cell is strained slightly along each independent direction, its atoms are relaxed, and the elastic constants are read from the stresses, in the ground state's own method and magnetic order. The moduli are Hill's means for a dense polycrystal at 0 K. They say how a perfect crystal gives at first, and nothing of when it yields or breaks. Our DFT code, VASP or ABINIT gives the forces and stresses, and our own scripts fit the constants to them. Outside our DFT code they also relax the atoms, and they correct VASP's stress for its cutoff."}, "notes": ["VASP strained the relaxed crystal, in revTPSS."], "structure": {"cell": {"a": 4.018}, "sites": [["K", "1a", 0, 0, 0], ["Ni", "1b", 0.5, 0.5, 0.5], ["F", "3c", 0, 0.5, 0.5]], "relaxed_in": "revTPSS", "starting_structure": "a measured one from the Crystallography Open Database"}, "values": {"bulk_modulus_in_GPa": 82, "shear_modulus_in_GPa": 43, "Young's_modulus_in_GPa": 109}, "notes_on_the_results": {"notes": ["Elastic constants in GPa (atoms relaxed under strains of about 1%): C₁₁ = 159, C₁₂ = 43.3, C₄₄ = 34.8.", "A polycrystal, by Hill's mean: bulk modulus 81.8 GPa, shear modulus 42.7 GPa, Young's modulus 109 GPa, Poisson's ratio 0.28."]}, "run_times": {"this_calculation": ["The learned potential PET-OMat, finite-difference Hessian to precondition DFT's relaxation, 4 runs (10 atoms): 1 s each on 4 vCPUs (AMD EPYC), summing to 4 s.", "VASP, revTPSS relaxation in a fixed cell for the elastic constants, 4 runs (10 atoms, 5×5×5 k-mesh, spin-polarised, 1 step): 2.6 to 10 min each on 16 vCPUs, summing to 27 min.", "Together these used 7.1 vCPU-hours."]}}